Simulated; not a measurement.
{"formula": "TiZn3", "space_group": "P6_3/mmc", "property": "Bader charges", "method": {"name": "r²SCAN, with Bader's analysis of the density", "program": "our DFT code", "known_error": "In our tests on over 100 crystals, our DFT code's and VASP's mean charges of an element differed by 0.01 e in the median, and by about 0.3 e at most, in perchlorates, where our DFT code's match a calculation with all the electrons."}, "notes": ["A Bader charge is not an oxidation state: in a salt it's usually smaller, and in an alloy it also counts how the atoms share the space.", "Our own script averages the atoms' charges, and gives any maximum of the density on a bond between two like atoms of a non-metal or metalloid to those atoms.", "Electrons between the atoms, as in an electride, count as an atom's unless the density has a maximum there."], "structure": {"cell": {"a": 5.568, "c": 4.295}, "sites": [["Ti", "2c", "1/3", "2/3", 0.25], ["Zn", "6h", 0.8356, 0.6712, 0.25]], "relaxed_in": "r²SCAN", "starting_structure": "a calculated one from the Open Quantum Materials Database"}, "values": {"mean_charges_e": {"Ti": 1.25, "Zn": -0.42}, "mean_basin_volumes_Å3": {"Ti": 11.1, "Zn": 15.5}}, "ground_state": {"method": "r²SCAN", "program": "our DFT code", "energy_above_hull_meV_per_atom": 5, "magnetic_order": "none"}, "run_times": {"this_property": ["Our DFT code, r²SCAN single point with Bader charges (8 atoms, 972 k-points): 12 s on 4 vCPUs (AMD EPYC)."]}}